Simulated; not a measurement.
{"formula": "TiGeO3", "space_group": "I4/m", "property": "spin–orbit splittings at the band edges", "method": {"name": "r²SCAN with spin–orbit coupling", "program": "dft", "known_error": "In our tests on 11 semiconductors with no atom heavier than tellurium, r²SCAN's split-off energies were typically 5% under the measured ones (in Carrier and Wei, arXiv:cond-mat/0403409), while its gaps are usually too narrow, and its spin splittings have had only one test against measurement (Sakano et al., arXiv:1205.3005)."}, "notes": ["The bands, and so the gap, were made self-consistent with spin–orbit coupling, with no atom moved.", "The crystal has an inversion, which with time reversal keeps every level twofold, so no band's spins are split.", "Coordinates of k are in the reciprocal axes of the conventional cell.", "The remaining notes are on the crystal's structure and ground state.", "In our tests on oxides, the gap in r²SCAN with a U missed measured ones by 0.5 eV on average, and was about as often too wide as too narrow."], "values": {"r²SCAN_gap_without_the_coupling_eV": 1.87, "r²SCAN_gap_with_the_coupling_eV": 1.87, "valence_top_at": "zone-boundary point k = (1, 0, 0)", "conduction_bottom_at": "zone-boundary point k = (1, 0, 0)", "valence_spin_splitting_meV": 0, "valence_spin_splitting_coefficient_α_eV_Å": 0, "conduction_spin_splitting_meV": 0, "conduction_spin_splitting_coefficient_α_eV_Å": 0}, "structure": {"cell": {"a": 12.173, "c": 3.691}, "sites": [["Ti", "8h", 0.0351, 0.3535, 0], ["Ge", "8h", 0.3118, 0.3607, 0], ["O", "8h", 0.0547, 0.763, 0], ["O", "8h", 0.1048, 0.5259, 0], ["O", "8h", 0.1744, 0.2959, 0]], "relaxed_in": "r²SCAN+U+rVV10 (U = 1.4 eV on Ti)", "starting_structure": "a guess, made by putting other elements into another crystal's structure, and relaxing or resizing it with learned potentials"}, "ground_state": {"method": "r²SCAN+U+rVV10", "program": "dft", "energy_above_hull_meV_per_atom": 195, "magnetic_order": "none"}, "notes_on_the_results": {"notes": ["Without the coupling, neither edge is a threefold level that lies clear of the other bands, so no split-off energy is given.", "The remaining notes are on the crystal's structure and ground state.", "Another structure of this formula, one from the Materials Project in space group R-3, lies 76 meV per atom below the crystal."]}, "run_times": {"this_property": ["r²SCAN single point, 2 runs (20 atoms): 7 s (48 k-points) and 12 s (135 k-points) on 4 vCPUs (AMD EPYC).", "r²SCAN single point with band energies (20 atoms, 48 k-points, bands at 36 k-points): 6 s on 16 vCPUs (AMD EPYC).", "r²SCAN single point with band energies (20 atoms, 48 k-points, bands at 3 k-points): 9 s on 4 vCPUs (AMD EPYC).", "r²SCAN+SOC single point with band energies (20 atoms, 48 k-points, with a search for the band edges over many further k-points): 30 s on 16 vCPUs (Intel Xeon).", "Together these used 11 vCPU-minutes."]}}